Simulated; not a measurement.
{"formula": "InTaO4", "space_group": "P2/c", "property": "large polarons", "method": {"name": "r²SCAN, by Fröhlich's model and Feynman's solution of it, from the band masses, the Born charges and the vibrations at Γ", "program": "dft", "known_error": "In our tests on six simple semiconductors and halides, the electrons' coupling lay within 20% of the value that follows from measurements in five (listed by Devreese, arXiv:cond-mat/0004497) and was half of it in CuCl (whose measured phonon we took from memory), and holes, edges of d or f bands and compounds of Pb, Bi or Po weren't tested."}, "notes": ["Spin–orbit coupling is left out. Where an edge is made of the levels of In or Ta, other than s levels, it can change that carrier's mass severalfold, and the other values change with the mass.", "Masses are in electron masses, at the polar phonons' energy from each band edge, and α is the Fröhlich coupling. The model leaves out short-range forces, which can trap a carrier whatever its α.", "Here k is in the reciprocal vectors of the cell that is given.", "The remaining notes are on the crystal's structure and ground state.", "In a wide-gap oxide of Ti, V, Nb, Ta, Mo or W, the gap in r²SCAN is typically 0 to 15% below the measured edge of absorption, by our tests."], "structure": {"cell": {"a": 4.843, "b": 5.799, "c": 5.168, "beta": 91.31}, "sites": [["In", "2e", 0, 0.1772, 0.25], ["Ta", "2f", 0.5, 0.6733, 0.25], ["O", "4g", 0.2404, 0.1202, 0.5994], ["O", "4g", 0.2856, 0.3969, 0.0633]], "relaxed_in": "r²SCAN", "starting_structure": "a measured one from the Crystallography Open Database"}, "values": {"electron_frohlich_coupling": 2.41, "electron_polaron_binding_meV": 188, "electron_polaron_mass_m_e": 2.0, "hole_frohlich_coupling": 3.35, "hole_polaron_binding_meV": 265, "hole_polaron_mass_m_e": 6.1, "mean_longitudinal_polar_phonon_meV": 75}, "ground_state": {"method": "r²SCAN", "program": "dft", "energy_above_hull_meV_per_atom": 0, "magnetic_order": "none"}, "notes_on_the_results": {"notes": ["ε∞ is 4.50 and ε₀ is 17.0, and 1/ε∞ − 1/ε₀, as a mean over directions, is 0.163. The longitudinal polar modes that screen most lie between 40 and 100 meV.", "Electrons, at a point near k = (0.13, 0, 0.45): the conductivity mass is 1.2, and α uses ⟨√m⟩² = 1.2. Summed over the polar modes, α is 2.41, and with a mean phonon of 75 meV the length √(ħ/2mω) is 6.6 Å. The polaron is bound by 188 meV, and its mass is 2.0. By direction and band, the masses run from about 0.70 to 2.3 or more, so one mass stands for them only roughly.", "Holes, at a point near k = (0.33, 0, −0.26): the conductivity mass is 2.9, and α uses ⟨√m⟩² = 2.3. Summed over the polar modes, α is 3.35, and with a mean phonon of 75 meV the length √(ħ/2mω) is 4.7 Å. The polaron is bound by 265 meV, and its mass is 6.1. So heavy a carrier, with so short a length, may really be a small polaron, which this model doesn't describe. Another valley at the zone-boundary point k = (0, 0.5, 0), 0.08 eV further from the gap, is left out.", "Each band within 0.12 eV of an edge is calculated out to 0.4 Å⁻¹ from it, and interpolated smoothly between the calculated directions. The conductivity mass is from the carriers' mean squared speed in those bands, by Boltzmann's weights. Their kT is set to two fifths of the phonons' energy, so that a parabolic band's current would be carried at that energy.", "For the coupling and the range of masses, a band is taken as a parabola in each direction, which understates α and the polaron's mass where it flattens further out. Where it doesn't reach the phonons' energy, the parabola is fitted where it comes nearest to that, and is rough. In the coupling, a split-off band counts by its Boltzmann factor at 300 K, or is left out if it's over 0.04 eV away and flat in some direction. A polaron's mass is the conductivity mass times the factor that Feynman's whole solution gives for the ellipsoid that best fits its band."]}, "run_times": {"this_property": ["r²SCAN DFPT Γ-point phonons, permittivity and Born charges with their ground state (12 atoms, 72 k-points, 288-point k-mesh for the field's response in a reduced basis): 1.9 min on 16 vCPUs (AMD EPYC).", "r²SCAN single point with band energies, 2 runs (12 atoms, 72 k-points, bands at 197 k-points): 9 to 11 s each on 16 vCPUs (AMD EPYC).", "r²SCAN single point with band energies, 6 runs (12 atoms, 72 k-points): from 5 s (bands at 1 k-point) to 9 s (bands at 9 k-points) on 4 vCPUs, summing to 47 s.", "Together these used 40 vCPU-minutes."]}}